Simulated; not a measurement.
{"formula": "Ni2RhGa", "space_group": "P4/mmm", "property": "plasma frequency and Fermi velocity", "method": {"name": "r²SCAN", "program": "The DFT code and BoltzTraP2 26.3.1", "known_error": "In our tests on 28 metals, its plasma frequencies missed the measured ones by 13% in the median and were mostly too high, most of all in the magnets Fe and FeSn, at 1.7 and 2.6 times the measured."}, "notes": ["BoltzTraP2 interpolated the bands from 360 irreducible k-points. The sums over the Fermi surface are at 300 K, without spin–orbit coupling. The plasma frequency is Drude's, unscreened. All electrons are taken to have one mean free path λ, which isn't calculated. Correlations that make electrons heavier are left out.", "These are the figures of the magnetic order that is given, and can change much with that order.", "The remaining notes are on the crystal's structure and ground state.", "r²SCAN can give a metal moments that are too large, or that the real one lacks, and can choose the wrong order."], "structure": {"cell": {"a": 3.566, "c": 3.817}, "sites": [["Ni", "2e", 0, 0.5, 0.5], ["Rh", "1a", 0, 0, 0], ["Ga", "1c", 0.5, 0.5, 0]], "relaxed_in": "r²SCAN", "starting_structure": "a calculated one from the Alexandria database"}, "values": {"plasma_frequency_eV": 5.28, "rms_fermi_velocity_1e5_m_per_s": 4.36, "resistivity_times_mean_free_path_1e-16_ohm_m2": 8.64, "lowest_plasma_frequency_eV": 4.62, "highest_plasma_frequency_eV": 5.58, "resistivity_times_mean_free_path_along_best_axis_1e-16_ohm_m2": 8.29, "resistivity_times_mean_free_path_along_worst_axis_1e-16_ohm_m2": 9.44, "spin_polarisation_of_current_percent": 19}, "ground_state": {"method": "r²SCAN", "program": "dft", "energy_above_hull_meV_per_atom": 69, "magnetic_order": "ferromagnetic"}, "notes_on_the_results": {"notes": ["The plasma frequency is 5.58 eV in the ab plane and 4.62 along c, with a root mean square of 5.28.", "The resistivity times λ is 8.29 × 10⁻¹⁶ Ω m² in the ab plane and 9.44 along c, with a harmonic mean of 8.64.", "The mean plasma frequency is 4.07 eV for the majority spin and 3.36 eV for the minority spin, which add in squares. In these sums the two spins have 0.24 and 0.44 states per eV and atom, with root-mean-square velocities of 5.67 and 3.45 × 10⁵ m/s. With one relaxation time, the current's spin polarisation is 19%, in favour of the majority spin."]}, "run_times": {"this_property": ["r²SCAN single point with band energies (4 atoms, 4,056 k-points, bands at 147 k-points, spin-polarised): 53 s on 4 vCPUs (Intel Xeon).", "r²SCAN single point with band energies, 2 runs (4 atoms, 4,056 k-points, spin-polarised): 18 s (bands at 360 k-points) and 19 s (bands at 320 k-points) on 16 vCPUs (Intel Xeon).", "BoltzTraP2, band interpolation and Boltzmann transport, 2 runs (4 atoms, 13 bands): 17 s (147 irreducible k-points) and 18 s (360 irreducible k-points) on 4 vCPUs (AMD EPYC).", "Together these used 16 vCPU-minutes."]}}